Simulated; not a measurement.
{"formula": "C9H12N2O7S", "space_group": "P-1", "property": "band gap", "method": {"name": "HSE06, without phonons or spin–orbit coupling, but for the values that name the coupling", "program": "dft", "known_error": "In our tests on crystals of molecules or rare-gas atoms, HSE06's gap was 2 to 4.6 eV narrower than our G₀W₀'s and 3.8 narrower than one measured band gap, though 0.3 above one edge of absorption."}, "notes": ["Coordinates of k are in the reciprocal axes of the conventional cell."], "structure": {"cell": {"a": 7.983, "b": 8.431, "c": 9.442, "alpha": 66.08, "beta": 83.91, "gamma": 78.08}, "sites": [["C", "2i", -0.0075, 0.2436, 0.0911], ["C", "2i", 0.0439, 0.8898, 0.7714], ["C", "2i", 0.0924, 0.7214, 0.0437], ["C", "2i", 0.1632, 0.9928, 0.7671], ["C", "2i", 0.2066, 0.8299, 0.0409], ["C", "2i", 0.2397, 0.9661, 0.9014], ["C", "2i", 0.2942, 0.7934, 0.1826], ["C", "2i", 0.3533, 0.6456, 0.6228], ["C", "2i", 0.4206, 0.5861, 0.7833], ["H", "2i", 0.0213, 0.0859, 0.3328], ["H", "2i", 0.0838, 0.325, 0.0854], ["H", "2i", 0.135, 0.579, 0.2545], ["H", "2i", 0.1277, 0.6153, 0.5479], ["H", "2i", 0.1557, 0.5146, 0.7383], ["H", "2i", 0.2692, 0.4282, 0.6233], ["H", "2i", 0.3036, 0.7871, 0.5744], ["H", "2i", 0.3285, 0.0474, 0.9006], ["H", "2i", 0.4145, 0.3695, 0.095], ["H", "2i", 0.416, 0.2361, 0.2963], ["H", "2i", 0.4561, 0.62, 0.5456], ["H", "2i", 0.456, 0.8695, 0.2644], ["O", "2i", 0.0617, 0.5848, 0.173], ["O", "2i", 0.0709, 0.2992, 0.5433], ["O", "2i", 0.264, 0.072, 0.4783], ["O", "2i", 0.2847, 0.6611, 0.3025], ["O", "2i", 0.3641, 0.217, 0.6225], ["O", "2i", 0.3632, 0.466, 0.8922], ["O", "2i", 0.3849, 0.9124, 0.1719], ["N", "2i", 0.2178, 0.5468, 0.6323], ["N", "2i", 0.4609, 0.3315, 0.2032], ["S", "2i", 0.2181, 0.1553, 0.5889]], "relaxed_in": "r²SCAN+rVV10", "starting_structure": "a measured one from the Crystallography Open Database"}, "values": {"band_gap_eV": 4.05, "gap_type": "indirect, but nearly direct", "valence_top_at": "zone-boundary point k = (0.5, 0, 0)", "conduction_bottom_at": "zone-boundary point k = (0, 0.5, 0.5)", "least_direct_gap_eV": 4.07, "least_direct_gap_at": "zone-boundary point k = (0, 0.5, 0.5)", "band_gap_with_spin_orbit_eV": 4.05}, "ground_state": {"method": "r²SCAN+rVV10", "program": "dft", "energy_above_hull_meV_per_atom": 153, "band_gap_eV": 3.22, "magnetic_order": "none"}, "notes_on_the_results": {"notes": ["Spin–orbit coupling doesn't change the gap in r²SCAN on this structure, and so is taken not to change HSE06's.", "The remaining notes are on the crystal's structure and ground state.", "Its volume ends 6% smaller than in the measured structure from which it began. The calculation leaves out thermal and zero-point expansion."]}, "run_times": {"this_property": ["HSE06 single point with band energies (62 atoms, 12 k-points, bands at 7 k-points): 32 s on 16 vCPUs (AMD EPYC).", "r²SCAN single point, 2 runs (62 atoms): 7 s (3×3×3 k-mesh) and 19 s (80 k-points) on 16 vCPUs (AMD EPYC).", "r²SCAN single point with band energies, 3 runs (62 atoms, 3×3×3 k-mesh): from 11 s (bands at 15 k-points) to 57 s (bands at 67 k-points) on 16 vCPUs, summing to 90 s.", "r²SCAN+SOC single point with band energies (62 atoms, 3×3×3 k-mesh, with a search for the band edges over many further k-points): 31 s on 16 vCPUs (AMD EPYC).", "Together these used 48 vCPU-minutes.", "Of these, the runs added for a study of the band edges with spin–orbit coupling (methods run: r²SCAN, r²SCAN+SOC) used 39 vCPU-minutes.", "A calculation may also rest on runs that weren't added for it."]}}